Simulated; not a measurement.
{"formula": "Sr3Ta6Si4O26", "space_group": "P-62m", "property": "doping limits", "method": {"name": "r²SCAN supercells of the charged native defects, at one k-point, corrected for their size, and set against HSE06's band edges", "program": "VASP 6.6.1, with our DFT code for the band edges and the permittivity, and pydefect 0.10.1 for the correction", "known_error": "Where two crystals' limits differed by 0.75 eV or more, the one with the lower value had reached the higher measured carrier density in 26 of 26 p-type pairs, mostly against three oxides, and 36 of 47 n-type ones, and in wide gaps the limits can be too hopeful by 0.7 eV or more."}, "notes": ["The limits are from vacancies of Sr, Ta, Si and O; the vacancy of a whole Si₂O₇ ion; interstitial Sr, Ta, Si and O; the antisites O on Sr, O on Ta, O on Si, Sr on O, Ta on O, Ta on Sr, Ta on Si, Si on O, Si on Sr, Sr on Ta and Si on Ta. Of the sites of O, only three were calculated. Net charges are in brackets, with any spin. With its electrons paired, each is taken at its usual charges, or, if it has none, at growing charges of both signs, up to one that is too great for it, and beyond 4 only as far as its ions' full charges lead. Unpaired electrons are tried where one of those states has a level for them. A listed state needn't be the defect's stable one anywhere in the gap, and at a high charge may include carriers that the host traps beside it. No molecular ion was calculated as an interstitial. The supercell has 117 atoms, and its images lie 11.7 Å apart. There, at one mean-value k-point, away from Γ, VASP relaxed 144 defect structures with PBEsol, and then, with r²SCAN, each defect's best at each charge that it held. A relaxation stops, often at its first step in the second functional, once it is predicted to gain under 4 meV more in the first or 8 meV in the second, and that gain is counted. One that runs out of steps may have up to 50 meV left. The size correction (after Kumagai and Oba) uses a static permittivity of 30 to 71 by axis.", "A limit is the Fermi level at which the first of these native defects costs nothing, and says nothing of whether a dopant dissolves or is shallow.", "The remaining notes are on the crystal's structure and ground state.", "In a wide-gap oxide of Ti, V, Nb, Ta, Mo or W, the gap in r²SCAN is typically 0 to 15% below the measured edge of absorption, by our tests."], "caution": "Some of these results are doubtful; see the notes after them.", "structure": {"cell": {"a": 8.932, "c": 7.633}, "sites": [["Sr", "3f", 0.3993, 0, 0], ["Ta", "6i", 0.7616, 0, 0.255], ["Si", "4h", "1/3", "2/3", 0.2891], ["O", "2d", "1/3", "2/3", 0.5], ["O", "3f", 0.7848, 0, 0], ["O", "3g", 0.713, 0, 0.5], ["O", "6i", 0.187, 0, 0.2713], ["O", "12l", 0.1774, 0.6868, 0.2061]], "relaxed_in": "r²SCAN", "starting_structure": "a measured one from the Crystallography Open Database"}, "values": {"host_band_gap_eV": 4.71, "p_type_limit_above_valence_band_eV": 1.94, "n_type_limit_below_conduction_band_eV": null, "growth_for_these_limits": "the best for each doping"}, "ground_state": {"method": "r²SCAN", "program": "our DFT code", "energy_above_hull_meV_per_atom": 5, "magnetic_order": "none"}, "notes_on_the_results": {"notes": ["Aligned by the mean electrostatic potential, HSE06's valence-band top lies 0.74 eV below r²SCAN's, and its conduction-band bottom 0.26 eV above r²SCAN's, whose gap is 3.70 eV with the supercell's settings. These values leave out spin–orbit coupling, which narrows the ground state's gap by 0.04 eV. HSE06 can make a gap this wide too narrow, and both limits too hopeful. In our tests the limits were up to 0.7 eV too hopeful in main-group oxides and nitrides, and the gaps fell shortest in salts, while those of titanates and a tantalate were about right. The chemical potentials are bounded by the crystal's competing phases, calculated in our DFT code with r²SCAN at 0 K, and by O₂ at 1000 K and 1 bar, with free energies from CODATA and the NIST-JANAF tables. Any lower form of its own formula is ignored. These energies put the crystal 5 meV per atom above its competing phases of other formulas, which is within the functional's error, so it is taken as level with them, which narrows the chemical potentials' range or fixes them.", "p-type limit: 1.94 eV, counted from the valence-band top into the gap. With the Fermi level there, interstitial Sr (2+) costs nothing. This is with chemical potentials, counted from the elements at 0 K, of −6.69 eV for Sr, −8.19 eV for Ta, −6.86 eV for Si and −1.10 eV for O, in equilibrium with O₂ gas at 1000 K and 1 bar, solid SiO₂ from the Materials Project, solid SrTa₂O₆ from the Materials Project and solid SrTa₄O₁₁ from the Materials Project.", "In that growth, with the Fermi level at the valence-band top, the formation energies, in the order in which the donors would pin it, are −3.88 eV for interstitial Sr (2+), −3.62 eV for the O vacancy (2+), −11.55 eV for Ta on O (7+), −6.59 eV for Sr on O (4+), −9.57 eV for Si on O (6+), −6.09 eV for interstitial Si (4+), −8.91 eV for Ta on O (6+, spin 1/2), −8.26 eV for the Si₂O₇ vacancy (6+), −5.80 eV for Ta on O (5+), −5.76 eV for interstitial Ta (5+), −5.59 eV for Si on O (5+, spin 1/2), −3.03 eV for Ta on Sr (3+), −3.04 eV for interstitial Ta (4+, spin 1/2), −3.00 eV for Si on O (4+), −0.75 eV for Ta on Si (+), −1.70 eV for Ta on O (4+, spin 1/2), −0.56 eV for Sr on O (3+, spin 1/2), −0.36 eV for Si on Sr (2+), 0.66 eV for Ta on Sr (2+, spin 1/2), 1.47 eV for O on Si (4+, spin 1), 1.03 eV for Sr on O (2+), 1.72 eV for Si on O (3+, spin 1/2), 2.23 eV for Ta on O (3+), 2.24 eV for O on Si (3+, spin 1/2), 4.46 eV for O on Ta (4+, spin 3/2), 5.48 eV for O on Ta (3+, spin 1), 3.87 eV for O on Si (2+), 5.47 eV for Si on O (2+), 6.60 eV for O on Ta (2+, spin 1/2), 3.85 eV for O on Sr (+, spin 1/2), 7.91 eV for Ta on O (2+, spin 1/2), 8.73 eV for O on Ta (+) and 12.39 eV for Ta on O (+). Interstitial Sr (2+) has 11 O at 2.51 to 3.00 Å.", "n-type limit: not settled, since the atoms didn't settle around one form of O on Sr (4−), which might pin first. The structures that did settle put it at 0.11 eV or more, counted from the conduction-band bottom into the gap. With the Fermi level at that value, the Sr vacancy (2−) costs nothing. This is with chemical potentials, counted from the elements at 0 K, of −3.08 eV for Sr, −0.68 eV for Ta, −0.66 eV for Si and −4.20 eV for O, in equilibrium with solid SiO₂ from the Materials Project, solid SrTa₂O₆ from the Materials Project, solid Ta₅Si₃ from the Materials Project and solid SrSiO₃ from the Materials Project.", "In that growth, with the Fermi level at the conduction-band bottom, the formation energies, in the order in which the acceptors would pin it, are −0.22 eV for the Sr vacancy (2−), 0.83 eV for interstitial O (2−), 1.30 eV for Sr on Ta (3−), 0.45 eV for Si on Ta (−), 2.93 eV for the Ta vacancy (5−), 2.45 eV for O on Sr (4−), 2.49 eV for the Si vacancy (4−), 3.53 eV for O on Sr (3−, spin 1/2), 5.91 eV for the Ta vacancy (4−, spin 1/2), 4.74 eV for the Si vacancy (3−, spin 1/2), 8.75 eV for O on Ta (5−), 7.37 eV for O on Si (4−), 4.66 eV for Sr on Ta (2−, spin 1/2), 5.01 eV for Si on O (2−), 5.42 eV for O on Sr (2−), 11.10 eV for O on Ta (4−, spin 1/2), 8.87 eV for O on Si (3−, spin 1/2), 3.62 eV for interstitial O (−, spin 1/2), 12.30 eV for O on Ta (3−), 11.38 eV for O on Si (2−), 6.15 eV for Ta on O (−), 14.35 eV for O on Ta (2−, spin 1/2), 8.40 eV for O on Sr (−, spin 1/2), 14.09 eV for O on Si (−, spin 1/2) and 18.39 eV for O on Ta (−). For O on Ta (7−) and a lower form of O on Si (4−) there is only a rough estimate from PBEsol, by which each would pin the Fermi level later. Around the Sr vacancy (2−), its 12 nearest O (at first 2.74 to 3.09 Å away) move about 0.1 Å outwards.", "O on Sr (2+) is left out, since it doesn't hold that charge here, and takes electrons from the valence band or from distant atoms. O on Si (6−), O on Si (5−), Sr on O (2−), Sr on O (−), Ta on O (3−), Ta on O (2−), Si on O (4−), Si on O (−) and Si on O (3−) are left out, since each doesn't hold that charge here, and gives electrons to the conduction band or to distant atoms. Whether a defect holds a charge was tested only in PBEsol or r²SCAN, so a state that is left out might be held with the Fermi level between r²SCAN's band edge and HSE06's. One of the runs for Sr on O (2+) gave no usable energy, so a cheaper form may have been missed."]}, "run_times": {"this_property": ["Our DFT code, HSE06 single point (39 atoms, 3×3×3 k-mesh): 2.5 min on 16 vCPUs (AMD EPYC).", "Our DFT code, r²SCAN single point with band energies (39 atoms, 4×4×4 k-mesh, bands at 4 k-points): 16 s on 16 vCPUs (AMD EPYC).", "Our DFT code, r²SCAN DFPT Γ-point phonons, permittivity and Born charges with their ground state (39 atoms, 3×3×3 k-mesh, further k-points of its own for the field's response): 2.7 min on 16 vCPUs (AMD EPYC).", "pydefect, finite-size charge corrections, 206 runs: 2 to 5 s each on 4 vCPUs, summing to 10 min.", "Its runs, timed or not, include those on the perfect crystal, and any on an element, but not those behind its hull of competing phases."]}}